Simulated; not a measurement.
{"formula": "Bi2Cu3O8", "space_group": "P2_1/c", "property": "surface energy and work function", "of": {"face": "(1 0 0)", "termination": "O, with O at 0.82 Å and Bi at 0.99 Å beneath it as cut"}, "method": {"name": "r²SCAN on a slab", "program": "dft", "known_error": "In our r²SCAN tests, work functions were 0.2 eV too low on average and up to 0.7 (37 faces of 16 crystals), and five elements' mean surface energies within 21% of measurement; compounds' are untested."}, "notes": ["The surface stress is rough: in our test on one face of a metal, it went from 0.8 to 1.9 N/m with the mesh and the thickness.", "The cut breaks 19.1 Bi–O (2.32 to 2.59 Å) bonds per nm², for the two new faces together.", "The slab is bare and stoichiometric. A learned potential (PET-OMat) chose its cut and starting positions, from which r²SCAN relaxed it. A reconstruction may have been missed, and no other thickness was tried.", "The values leave out spin–orbit coupling.", "The remaining notes are on the crystal's structure and ground state.", "r²SCAN binds monovalent Cu in oxides too weakly against divalent Cu and the metal, by about 0.1 eV for each Cu atom in our test against measurement. So it makes Cu₂O unstable against CuO and Cu, though the real one is stable."], "caution": "The crystal's structure or ground state is in some doubt; see the notes after the results.", "structure": {"cell": {"a": 5.571, "b": 11.557, "c": 5.45, "beta": 110.53}, "sites": [["Bi", "4e", 0.2851, 0.0968, 0.5823], ["Cu", "2a", 0, 0, 0], ["Cu", "4e", 0.2373, 0.7393, 0.2613], ["O", "4e", -0.001, 0.2458, 0.5713], ["O", "4e", 0.1247, 0.5437, 0.2467], ["O", "4e", 0.3181, 0.5064, 0.758], ["O", "4e", 0.4744, 0.7499, 0.0924]], "relaxed_in": "r²SCAN", "starting_structure": "a guess, made by putting other elements into another crystal's structure, and relaxing or resizing it with learned potentials", "slab": {"atoms": 52, "thickness_A": 10.4, "surface_cell": {"a": 5.45, "b": 11.56, "gamma": 90.0}}}, "values": {"surface_energy_J_per_m2": 0.69, "work_function_eV": 6.4, "tensile_surface_stress_averaged_over_directions_N_per_m": 0.3, "outer_atoms_move_out_from_slab_middle_A": {"O": -0.07}}, "ground_state": {"method": "r²SCAN", "program": "dft", "energy_above_hull_meV_per_atom": 93, "magnetic_order": "none"}, "notes_on_the_results": {"notes": ["The remaining notes are on the crystal's structure and ground state.", "Learned potentials relaxed some other structures of this formula and put them higher, and DFT didn't calculate them, so one may still be lower.", "By the formula's charges, there are holes on its Cu or its anions, which r²SCAN may spread too far. So the real crystal may have moments or a gap, as most other salts with such holes do in our calculations."]}, "run_times": {"this_property": ["The learned potential PET-OMat, first guess at the structure, which DFT may not use (26 atoms): 8 s on 4 vCPUs (AMD EPYC).", "The learned potential PET-OMat, screening and relaxations of candidate slabs, 3 runs (at most 112 atoms): from 2.6 min (1 face) to 9.7 min (14 faces) on 16 vCPUs (AMD EPYC), summing to 15 min.", "r²SCAN relaxation in a fixed cell, 3 runs (cell with vacuum): from 57 s (26 atoms, 49 k-points, 6 steps) to 8.3 min (78 atoms, 28 k-points, 9 steps) on 16 vCPUs (Intel Xeon), summing to 11 min.", "r²SCAN single point, 6 runs: from 43 s (26 atoms, 600 k-points) to 2.8 min (78 atoms, 50 k-points, cell with vacuum) on 16 vCPUs, summing to 10 min.", "Together these used 9.8 vCPU-hours.", "These runs were for 3 cuts of its faces together."]}}